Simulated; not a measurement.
{"formula": "Ga2TeS4", "space_group": "I4/m", "property": "point defect", "of": {"defect": "Br on S's site"}, "method": {"name": "r²SCAN+rVV10 supercell at one k-point, searched from several starting structures in PBEsol, corrected for its size, and set against HSE06's band edges", "program": "VASP 6.6.1, with our DFT code for the band edges and the permittivity, and pydefect 0.10.1 for the correction"}, "notes": ["Charges from +1 to −3 were calculated, in a supercell of 56 atoms whose images lie 11.9 Å apart. There, at one mean-value k-point, away from Γ, VASP relaxed 22 defect structures with PBEsol, and then, with r²SCAN+rVV10, the best at each charge that the defect held. A relaxation stops, often at its first step in the second functional, once it is predicted to gain under 4 meV more in the first or 8 meV in the second, and that gain is counted. One that runs out of steps may have up to 50 meV left. The size correction (after Kumagai and Oba) uses a static permittivity of 8 to 21 by axis.", "Br₂ is taken as no richer than at 1000 K and 1 bar, and all else is at 0 K.", "The remaining notes are on the crystal's structure and ground state.", "The gap in r²SCAN+rVV10 is typically 20 to 30% too narrow, by our tests."], "caution": "Some of these results are doubtful; see the notes after them.", "values": {"host_band_gap_eV": 2.59, "stable_charges": [1, 0, -1], "further_charges_may_be_stable": true, "transition_levels": [{"charges": "+1/0", "above_valence_band_eV": 1.54, "below_conduction_band_eV": 1.05, "kind": "electron localised at the defect"}, {"charges": "0/-1", "above_valence_band_eV": 1.56, "below_conduction_band_eV": 1.03}], "formation_energy_with_fermi_level_at_valence_band_top_eV": {"+1": 0.45, "0": 1.99, "-1": 3.54}, "formation_energy_with_fermi_level_in_mid_gap_eV": 1.74, "growth_for_these_energies": {"favours_the_defect": "most", "chemical_potentials_from_elements_at_0_K_eV": {"Br": -1.08, "S": 0.0}, "in_equilibrium_with": ["the phases into which the crystal would decompose, in its place", "Br₂ gas at 1000 K and 1 bar", "elemental S"]}, "unpaired_electrons": {"+1": 0, "0": 1, "-1": 0}, "capture_of_a_carrier": {"charge_before": 0, "captures": "hole", "zero_phonon_line_eV": 1.54, "relaxation_energy_eV": 0.88, "mean_phonon_energy_meV": 23, "huang_rhys_factor": 38.1, "classical_barrier_to_nonradiative_capture_eV": 0.12, "emission_peak_if_radiative_eV": 0.66, "emission_width_at_300_K_eV": 0.52}}, "structure": {"cell": {"a": 7.246, "c": 6.138}, "sites": [["Ga", "4d", 0, 0.5, 0.25], ["Te", "2a", 0, 0, 0], ["S", "8h", 0.1662, 0.333, 0]], "relaxed_in": "r²SCAN+rVV10", "starting_structure": "a calculated one from the Alexandria database"}, "ground_state": {"method": "r²SCAN+rVV10", "program": "our DFT code", "energy_above_hull_meV_per_atom": 8, "magnetic_order": "none"}, "notes_on_the_results": {"notes": ["Aligned by the mean electrostatic potential, HSE06's valence-band top lies 0.35 eV below r²SCAN+rVV10's, and its conduction-band bottom 0.20 eV above r²SCAN+rVV10's, whose gap is 2.03 eV with the supercell's settings. These values leave out spin–orbit coupling, which hardly changes the ground state's gap. Unless it is said below, a deep level stays put while those edges move, so its depth changes by that edge's shift.", "At the level (+1/0) the electron is localised in an antibonding orbital around one Te (one with 1 Br and 3 S neighbours). Its energy is taken from the orbital that it fills, in the distorted cell with that orbital empty, since r²SCAN would spread it out, and moves with the conduction-band bottom from r²SCAN to HSE06.", "At a charge of +1, it has 2 Ga at 2.52 Å, where S had 2 Ga at 2.30 Å and 1 Te at 2.70 Å (of which 1 Te is now 3.16 Å away), and lies 0.3 Å off the site. At a charge of −1, it has 2 Ga at 2.63 to 2.86 Å and 1 Te at 3.07 Å, where S had 2 Ga at 2.30 Å and 1 Te at 2.70 Å, and lies 1.1 Å off the site, and one Te atom has moved 1.1 Å towards the defect's site. At a charge of −2, with one unpaired electron and 35% of the atoms' spin on one Ga, it has 2 Ga at 2.69 Å and 2 S at 3.16 to 3.25 Å, where S had 2 Ga at 2.30 Å and 1 Te at 2.70 Å (of which 1 Te is now 3.33 Å away), and lies 1.2 Å off the site, and one Te atom has moved 0.9 Å off its site. At a charge of 0 the defect has the localised electron. 53% of its orbital is on one Te, with 24% on one S and 9% on one Br nearby. The Te's 3 bonds to S, of 2.46 to 2.70 Å, change by between −0.01 and +0.48 Å, and its bond to Br, of 3.16 Å, lengthens by 0.12 Å.", "These energies put the crystal 8 meV per atom above its competing phases of other formulas, which is within the functional's error, so it is taken as level with them, which narrows the chemical potentials' range or fixes them.", "At a charge of 0 the defect can capture a hole from the valence-band top, which frees 1.54 eV. The atoms then move, by 4.2 amu^½ Å in mass-weighted distance, and give 0.88 eV to phonons, so the emission peaks at 0.66 eV. Of that relaxation, 0.15 eV is the correction for the cell's size, mostly for the ions' polarisation beyond it. The motion and its forces are only those within the cell. By the forces that set off that motion, the phonons' mean energy is 23 meV, and so the Huang–Rhys factor is 38. That makes the band 0.34 eV wide at half its height in the cold, and 0.52 eV at 300 K. The two states' parabolas cross 0.12 eV up, which is the classical barrier to capture without light. Any error in HSE06's gap passes into these energies. Stiff modes rule the phonons' mean energy, so the Huang–Rhys factor is a lower bound. In our tests in GaN, this method's emission peaks were 0.15 to 0.9 eV too low.", "These further numbers aren't settled. A state at a charge of −3 isn't counted, since this method can't put a further, loosely held electron on the same footing as the trapped first one. If it is counted, then by r²SCAN+rVV10's own states, at +1, 0, −1, −2 and −3, without the trapped one, (−1/−3) lies 0.05 eV below the conduction-band bottom.", "At a charge of −2 the last electron lies on the host, is repelled by the defect, and is bound by less than the conduction-band bottom moves from r²SCAN to HSE06, so that charge isn't counted. By this method an electron also traps itself in the perfect crystal, by 0.43 eV, so no more than the rest of its depth binds it to the defect. Whether a charge more negative than −1 is stable isn't known, since that turns on an energy that this method can't give.", "These numbers aren't settled, and are only for information. With the Fermi level at the valence-band top, the formation energy came out at 6.12 eV at a charge of −2. Counted from the valence-band top, the runs put the level (−1/−2) at 2.57 eV.", "The charge 0 is stable by only 0.01 eV, which is within this method's error, so it may not be stable at all. Only the nearest neighbours are listed, so longer bonds may be left out. HSE06 often makes so wide a gap too narrow, by a few tenths of an eV or, in the widest, by over 2 eV, so levels may lie further from one edge or both than is given, and one just inside the true gap may be missed. The edges' error also passes into the formation energies of charged states, and of those with a shallow or localised carrier."], "on_the_method": {"known_error": "Twenty donors' levels were 0.15 eV from measured ones on average, but the seven deeper than 0.1 eV were 0.4 off and the worst 1.4; formation energies were 0.5 eV off for Schottky and Frenkel pairs, nearly all in halides, and a like calculation of neutral oxygen vacancies was 0.8 eV off."}}, "run_times": {"this_property": ["Our DFT code, r²SCAN single point, 2 runs (7 atoms): 8 s (4×4×4 k-mesh) and 10 s (256 k-points) on 4 vCPUs (AMD EPYC).", "Our DFT code, r²SCAN single point with band energies, 4 runs (7 atoms, 4×4×4 k-mesh): from 7 s (bands at 36 k-points) to 12 s (bands at 79 k-points) on 4 vCPUs (AMD EPYC), summing to 35 s.", "Our DFT code, HSE06 single point with band energies (7 atoms, 4×4×4 k-mesh, bands at 4 k-points): 46 s on 16 vCPUs (AMD EPYC).", "Our DFT code, r²SCAN single point with band energies (7 atoms, 108 k-points, bands at 4 k-points): 7 s on 4 vCPUs (AMD EPYC).", "Our DFT code, r²SCAN DFPT Γ-point phonons, permittivity and Born charges with their ground state (7 atoms, 96 k-points, further k-points of its own for the field's response): 15 s on 16 vCPUs (AMD EPYC).", "pydefect, finite-size charge corrections, 41 runs: 2 to 4 s each on 4 vCPUs, summing to 97 s.", "Its runs, timed or not, include those on the perfect crystal, and any on an element, but not those behind its hull of competing phases."]}}